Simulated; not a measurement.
{"formula": "BaC2O4", "space_group": "P-1", "property": "band gap", "method": {"name": "HSE06, without phonons or spin–orbit coupling, but for the values that name the coupling", "program": "dft", "known_error": "In our tests on crystals other than halides to which it gave 4 to 6 eV, HSE06 missed 14 measured band gaps by 0.4 eV on average, nearly always too narrow, and 28 edges of absorption by as much, either way."}, "notes": ["HSE06's band edges were sought on its k-mesh, at points where the ground state's bands lie at or near their edges, and where its own levels pointed to a narrower gap. So a place that symmetry doesn't fix is usually taken from those bands, and is only rough.", "Coordinates of k are in the reciprocal axes of the conventional cell."], "values": {"band_gap_eV": 4.93, "gap_type": "indirect", "valence_top_at": "near k = (−0.42, 0.18, 0.35)", "conduction_bottom_at": "zone-boundary point k = (0, 0.5, 0)", "least_direct_gap_eV": 5.05, "least_direct_gap_at": "zone-boundary point k = (0.5, 0, 0)", "band_gap_with_spin_orbit_eV": 4.93}, "structure": {"cell": {"a": 4.4, "b": 5.183, "c": 8.487, "alpha": 98.11, "beta": 92.24, "gamma": 93.36}, "sites": [["Ba", "2i", 0.1925, 0.9736, 0.2664], ["C", "2i", 0.3689, 0.4917, 0.56], ["C", "2i", 0.374, 0.3994, 0.021], ["O", "2i", 0.2312, 0.4611, 0.1443], ["O", "2i", 0.269, 0.2649, 0.5764], ["O", "2i", 0.2842, 0.7031, 0.6283], ["O", "2i", 0.3329, 0.1857, 0.9299]], "relaxed_in": "r²SCAN", "starting_structure": "a calculated one from the Open Quantum Materials Database"}, "ground_state": {"method": "r²SCAN", "program": "dft", "energy_above_hull_meV_per_atom": 77, "band_gap_eV": 3.61, "magnetic_order": "none"}, "notes_on_the_results": {"notes": ["Spin–orbit coupling doesn't change the gap in r²SCAN on this structure, and so is taken not to change HSE06's.", "The remaining notes are on the crystal's structure and ground state.", "The crystal's relaxation began in space group P-1 with 28 atoms in the primitive cell, and ended within 0.03 Å of a smaller cell in that group."]}, "run_times": {"this_property": ["HSE06 single point with band energies (14 atoms, 32 k-points, bands at 7 k-points): 12 s on 16 vCPUs (AMD EPYC).", "r²SCAN+SOC single point with band energies (14 atoms, 60 k-points, with a search for the band edges over many further k-points): 14 s on 16 vCPUs (AMD EPYC).", "Together these used 6.9 vCPU-minutes.", "Of these, the runs added for a study of the band edges with spin–orbit coupling (methods run: r²SCAN+SOC) used 3.7 vCPU-minutes.", "A calculation may also rest on runs that weren't added for it."]}}